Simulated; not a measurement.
{"formula": "ZnCoF4", "space_group": "P2_1/c", "property": "Bader charges", "method": {"name": "r²SCAN+U (U = 2.3 eV on Co), with Bader's analysis of the density", "program": "our DFT code", "known_error": "In our tests on over 100 crystals, our DFT code's and VASP's mean charges of an element differed by 0.01 e in the median, and by about 0.3 e at most, in perchlorates, where our DFT code's match a calculation with all the electrons."}, "notes": ["A Bader charge is not an oxidation state: in a salt it's usually smaller, and in an alloy it also counts how the atoms share the space.", "Our own script averages the atoms' charges, and gives any maximum of the density on a bond between two like atoms of a non-metal or metalloid to those atoms.", "The remaining notes are on the crystal's structure and ground state.", "In our tests on five chlorides and bromides, the gap in r²SCAN with a U was up to 1.5 eV too narrow. We have tested no fluoride, whose gap may be several eV too narrow.", "r²SCAN+U can choose the wrong magnetic order, or give one to a crystal that really has none."], "values": {"mean_charges_e": {"Zn": 1.53, "Co": 1.56, "F": -0.77}, "mean_basin_volumes_Å3": {"Zn": 8.6, "Co": 9.3, "F": 13.0}}, "structure": {"cell": {"a": 5.661, "b": 4.698, "c": 5.655, "beta": 112.05}, "sites": [["Zn", "2a", 0, 0, 0], ["Co", "2d", 0.5, 0, 0.5], ["F", "4e", 0.1506, 0.197, 0.345], ["F", "4e", 0.3464, 0.6944, 0.6485]], "relaxed_in": "r²SCAN+U (U = 2.3 eV on Co)", "starting_structure": "a calculated one from the Alexandria database"}, "ground_state": {"method": "r²SCAN+U", "program": "our DFT code", "energy_above_hull_meV_per_atom": 0, "magnetic_order": "antiferromagnetic"}, "run_times": {"this_property": ["Our DFT code, r²SCAN+U single point with Bader charges (24 atoms, 128 k-points, spin-polarised): 99 s on 16 vCPUs (Intel Xeon)."]}}